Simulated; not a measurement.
{"formula": "Mg3Co2O7", "space_group": "Cmc2_1", "property": "dielectric response", "method": {"name": "r²SCAN+U (U = 2.3 eV on Co) finite displacements for the vibrations and the Born charges, by forces and Berry phases, and HSE06 perturbation theory for the electronic permittivity, at 0 K, in its magnetic order and averaged over that order's domains", "program": "dft", "known_error": "In our tests of this method on magnetic insulators in which HSE06 gave a value, most of them with a U, the electronic permittivity was typically 5% from the measured one (12 crystals, whose mean errors reached 10%), and the static one typically 7% (15, many measured at room temperature, whose mean errors reached 21%)."}, "notes": ["Perturbation theory here doesn't take r²SCAN with spin, so the electronic permittivity is HSE06's, on the same structure.", "The indices and the reflectance, at normal incidence, hold well below the gap and above the vibrations, and the polarisability is by Clausius and Mossotti's relation. A single permittivity is a mean over directions, and the single index and the reflectance follow from the mean electronic permittivity. The principal indices are listed lowest first, and the birefringence is their spread.", "Tensors have x along a and y in the plane of a and b, and a Born tensor is that of the atom at its site's listed position, with a row for each direction of the field. An element's sites are numbered in the structure's order.", "The listed frequencies are harmonic, at Γ and transverse, with each degenerate set given once. Stability away from Γ wasn't calculated.", "The static permittivity is for a cell that keeps its shape, so it leaves out any part from a piezoelectric strain.", "The remaining notes are on the crystal's structure and ground state.", "In our tests on oxides, the gap in r²SCAN with a U missed measured ones by 0.5 eV on average, and was about as often too wide as too narrow.", "r²SCAN+U can choose the wrong magnetic order, or give one to a crystal that really has none."], "caution": "Some of these results are doubtful; see the notes after them.", "values": {"static_permittivity": 16.5, "electronic_permittivity": 7.48, "ionic_permittivity": 9.0, "refractive_index": 2.74, "principal_refractive_indices": [2.552, 2.793, 2.851], "birefringence": 0.299, "reflectance_below_the_gap": 0.216, "electronic_polarisability_Å3_per_formula_unit": 17.9, "static_permittivity_tensor": [[17.8, 0, 0], [0, 15.6, 0], [0, 0, 16.0]], "electronic_permittivity_tensor": [[6.51, 0, 0], [0, 7.8, 0], [0, 0, 8.13]], "born_charges_e": [{"site": "Mg1", "mean": 1.91, "tensor": [[1.63, 0, 0], [0, 2.01, -0.26], [0, -0.23, 2.07]]}, {"site": "Mg2", "mean": 2.24, "tensor": [[2.7, 0.6, -0.39], [0.01, 2.02, 0.09], [0.08, -0.12, 1.99]]}, {"site": "Co", "mean": 3.73, "tensor": [[3.07, -0.71, -0.95], [1.8, 4.05, 0.71], [-0.6, -2.04, 4.06]]}, {"site": "O1", "mean": -1.76, "tensor": [[-3.0, 0, 0], [0, -1.28, 0.08], [0, 0.36, -1.01]]}, {"site": "O2", "mean": -1.97, "tensor": [[-0.76, -0.06, 0.17], [-0.27, -2.51, -1.46], [0.01, -1.59, -2.63]]}, {"site": "O3", "mean": -1.99, "tensor": [[-1.13, -0.03, 0.13], [0.04, -2.31, -1.23], [0.13, -1.27, -2.54]]}, {"site": "O4", "mean": -2.07, "tensor": [[-3.18, 0.14, 0.11], [0.35, -1.62, -0.07], [0, 0.28, -1.41]]}], "infrared_active_frequencies_cm-1": [121, 193, 210, 212, 216, 239, 244, 244, 252, 255, 291, 291, 297, 308, 315, 326, 331, 343, 345, 349, 354, 363, 379, 391, 398, 418, 431, 443, 445, 455, 465, 488, 495, 498, 508, 527, 541, 547, 553, 555, 577, 585, 586, 595, 598, 600, 614, 618, 618, 638, 659, 678], "permittivity_that_each_adds": [0.68, 0.25, 0.06, 0.0, 0.86, 0.01, 0.21, 0.0, 0.15, 0.42, 0.5, 0.15, 0.3, 0.04, 0.12, 0.01, 0.01, 0.1, 0.21, 0.02, 0.01, 0.11, 0.11, 0.04, 0.03, 0.33, 0.1, 0.03, 0.0, 0.45, 0.04, 0.42, 0.57, 0.4, 0.05, 0.06, 0.18, 0.1, 0.18, 0.37, 0.17, 0.08, 0.17, 0.36, 0.07, 0.02, 0.17, 0.08, 0.11, 0.05, 0.0, 0.01], "other_optical_frequencies_cm-1": [139, 204, 239, 253, 269, 314, 325, 361, 411, 449, 528, 540, 548, 559, 583, 598, 659], "highest_polar_longitudinal_frequency_cm-1": 725}, "structure": {"cell": {"a": 17.242, "b": 4.915, "c": 5.189}, "sites": [["Mg", "4a", 0, 0.228, 0], ["Mg", "8b", 0.192, 0.2446, 0.1552], ["Co", "8b", 0.1022, 0.2508, 0.5742], ["O", "4a", 0, 0.3818, 0.6287], ["O", "8b", 0.076, 0.0601, 0.2602], ["O", "8b", 0.1331, 0.4447, 0.8756], ["O", "8b", 0.2031, 0.1366, 0.5321]], "relaxed_in": "r²SCAN+U (U = 2.3 eV on Co)", "starting_structure": "a calculated one from the Materials Project"}, "ground_state": {"method": "r²SCAN+U", "program": "dft", "energy_above_hull_meV_per_atom": 137, "magnetic_order": "ferromagnetic", "kind_of_order_is_decided_in_this_method": false}, "notes_on_the_results": {"notes": ["Those differ slightly, which adds to the error of any difference between the runs, and can by itself fail a check.", "Of the 9.00 that the ions add to the mean permittivity, 0.86 comes from the vibration at 216 cm⁻¹ (kinetic energy 42% O, 39% Mg and 18% Co). The lowest vibration that adds 0.1 or more is at 121 cm⁻¹ (46% O, 34% Co and 20% Mg), and adds 0.68. The polar vibrations' mean frequency, weighted by what each adds and taken over inverse squares, is 273 cm⁻¹.", "The lowest optical vibration's kinetic energy is 46% O, 34% Co and 20% Mg, and the highest one's 80% O and 17% Co.", "Where the gap without exact exchange is narrow or closed, as it is here, HSE06's electronic permittivity can be far off.", "A comparison in PBEsol, with a U of 3.32 eV on Co, on the crystal relaxed again, gave no result. One of its runs stopped before its end. That relaxation, and any run in PBEsol with phonons or Berry phases, count in this record's times, but not in its values.", "The remaining notes are on the crystal's structure and ground state.", "The crystal's relaxation began in space group Cc with 24 atoms in the primitive cell, and ended within 0.03 Å of the higher symmetry of space group Cmc2_1.", "The magnetic order is undecided, since the lowest states are too close to rank with confidence."]}, "run_times": {"this_property": ["r²SCAN+U finite-difference Γ-point phonons with their ground state (24 atoms, 196 k-points, spin-polarised): 71 min on 16 vCPUs (Intel Xeon).", "r²SCAN+U single point with Berry-phase polarisation, 9 runs (24 atoms, 448 k-points, spin-polarised): 7.8 to 42 min each on 16 vCPUs, summing to 2.1 h.", "r²SCAN+U single point with Berry-phase polarisation, 64 runs (24 atoms, 448 k-points, spin-polarised): 78 s to 9.9 min each on 16 vCPUs, summing to 3.5 h.", "HSE06 single point (24 atoms, 36 k-points, spin-polarised): 26 min on 16 vCPUs (AMD EPYC).", "HSE06 DFPT permittivity and Born charges with their ground state (24 atoms, 36 k-points, further k-points of its own for the field's response, spin-polarised): 93 min on 32 vCPUs (Intel Xeon).", "PBEsol+U single point, 4 runs (24 atoms, spin-polarised): from 18 s (36 k-points, light settings) to 32 s (48 k-points) on 4 vCPUs (Intel Xeon), summing to 92 s.", "PBEsol+U single point, 2 runs (24 atoms, spin-polarised): 28 s (216 k-points) and 37 s (288 k-points) on 16 vCPUs (Intel Xeon).", "PBEsol+U search for the lowest filling of the orbitals, 2 runs (24 atoms, 15 k-points, spin-polarised, light settings): 26 s to 3.1 min each on 4 vCPUs (Intel Xeon).", "PBEsol+U relaxation (24 atoms, 100 k-points, spin-polarised, 7 steps): 46 s on 16 vCPUs (Intel Xeon).", "PBEsol+U single point with band energies, 2 runs (24 atoms, 216 k-points, spin-polarised): 30 s (bands at 11 k-points) and 54 s (bands at 118 k-points) on 16 vCPUs.", "PBEsol+U DFPT Γ-point phonons, permittivity and Born charges with their ground state, unfinished (24 atoms, 216 k-points, spin-polarised): 10 h on 16 vCPUs (Intel Xeon).", "Together these used 326 vCPU-hours."]}}